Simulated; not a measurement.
{"formula": "ThI2Cl2", "space_group": "C2/m", "property": "band gap", "method": {"name": "HSE06, without phonons or spin–orbit coupling, but for the values that name the coupling", "program": "dft", "known_error": "In our tests on 150 semiconductors to which it gave 1 to 4 eV, HSE06 missed the measured gap by 0.3 eV on average, and was up to about 1 eV too narrow in ionic ones."}, "notes": ["The change that spin–orbit coupling makes to the gap is from HSE06 made self-consistent with it.", "In our tests on 16 gaps under 4 eV, HSE06 with the coupling was 0.2 eV narrower than measured on average, and it can be 1 eV narrower in an ionic crystal.", "Coordinates of k are in the reciprocal axes of the conventional cell."], "structure": {"cell": {"a": 11.375, "b": 8.561, "c": 7.774, "beta": 92.63}, "sites": [["Th", "4i", 0.2036, 0, 0.4343], ["I", "4i", 0.0536, 0, 0.7625], ["I", "4i", 0.3381, 0, 0.1186], ["Cl", "8j", 0.1395, 0.3114, 0.3752]], "relaxed_in": "r²SCAN+rVV10", "starting_structure": "a calculated one, made by putting other elements into a structure from the Materials Project or the Crystallography Open Database and relaxing it with the learned potential PET-OMat"}, "values": {"band_gap_eV": 3.7, "gap_type": "indirect", "valence_top_at": "zone-boundary point k = (1, 0, 0)", "conduction_bottom_at": "zone-boundary point k = (1, 0, −0.5)", "least_direct_gap_eV": 3.74, "least_direct_gap_at": "zone-boundary point k = (1, 0, 0)", "band_gap_with_spin_orbit_eV": 3.47, "least_direct_gap_with_spin_orbit_eV": 3.5}, "ground_state": {"method": "r²SCAN+rVV10", "program": "dft", "energy_above_hull_meV_per_atom": 29, "band_gap_eV": 2.99, "band_gap_with_spin_orbit_eV": 2.77, "magnetic_order": "none"}, "run_times": {"this_property": ["HSE06 single point with band energies, 2 runs (10 atoms): 12 s (12 k-points, bands at 1 k-point) and 21 s (30 k-points, bands at 5 k-points) on 16 vCPUs (AMD EPYC).", "HSE06+SOC single point with band energies (10 atoms, 12 k-points, bands at 1 k-point): 87 s on 16 vCPUs (Intel Xeon).", "Together these used 32 vCPU-minutes."]}}